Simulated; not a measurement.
{"formula": "Sr2Pd6As5", "space_group": "I4/mmm", "property": "Bader charges", "method": {"name": "r²SCAN, with Bader's analysis of the density", "program": "our DFT code", "known_error": "In our tests on over 100 crystals, our DFT code's and VASP's mean charges of an element differed by 0.01 e in the median, and by about 0.3 e at most, in perchlorates, where our DFT code's match a calculation with all the electrons."}, "notes": ["Sites are numbered by element in the order of the structure's list, and are given only where an element's atoms differ by 0.05 e or more.", "A Bader charge is not an oxidation state: in a salt it's usually smaller, and in an alloy it also counts how the atoms share the space.", "Our own script averages the atoms' charges, and gives any maximum of the density on a bond between two like atoms of a non-metal or metalloid to those atoms.", "Electrons between the atoms, as in an electride, count as an atom's unless the density has a maximum there."], "structure": {"cell": {"a": 4.345, "c": 26.367}, "sites": [["Sr", "4e", 0, 0, 0.1524], ["Pd", "4d", 0, 0.5, 0.25], ["Pd", "8g", 0, 0.5, 0.0539], ["As", "2a", 0, 0, 0], ["As", "4e", 0, 0, 0.3008], ["As", "4e", 0, 0, 0.3971]], "relaxed_in": "r²SCAN", "starting_structure": "a calculated one, made by putting other elements into a structure from the Materials Project or the Crystallography Open Database and relaxing it with the learned potential PET-OMat"}, "values": {"mean_charges_e": {"Sr": 1.42, "Pd": -0.22, "As": -0.3}, "charges_of_unlike_sites_e": {"Pd1": -0.31, "Pd2": -0.18, "As1": 0.04, "As2": -0.42, "As3": -0.35}, "mean_basin_volumes_Å3": {"Sr": 17.9, "Pd": 18.9, "As": 19.9}}, "ground_state": {"method": "r²SCAN", "program": "our DFT code", "energy_above_hull_meV_per_atom": 33, "magnetic_order": "none"}, "run_times": {"this_property": ["Our DFT code, r²SCAN single point with Bader charges (13 atoms, 400 k-points): 36 s on 4 vCPUs (AMD EPYC)."]}}